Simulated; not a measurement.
{"formula": "KF3", "space_group": "P2_12_12_1", "property": "spin–orbit splittings at the band edges", "method": {"name": "r²SCAN with spin–orbit coupling", "program": "dft", "known_error": "In our tests on 11 semiconductors with no atom heavier than tellurium, r²SCAN's split-off energies were typically 5% under the measured ones (in Carrier and Wei, arXiv:cond-mat/0403409), while its gaps are usually too narrow, and its spin splittings have had only one test against measurement (Sakano et al., arXiv:1205.3005)."}, "notes": ["The bands, and so the gap, were made self-consistent with spin–orbit coupling, with no atom moved.", "Coordinates of k are in the reciprocal axes of the conventional cell.", "The remaining notes are on the crystal's structure and ground state.", "DFT overbinds the F₃⁻ ion. In our test of the free ion, F⁻ and F₂ bind by 1.03 eV in CCSD(T), but by 1.76 in r²SCAN and 1.24 in HSE06. So a crystal that holds it can seem more stable than it is, by about that difference for each ion. In our tests on three salts of Br₃⁻ and I₃⁻, which are measured from the solid halogens, r²SCAN and HSE06 differed by under 0.1 eV, against 0.6 to 0.7 for those of F₃⁻.", "The gap of a halide in r²SCAN is typically 25 to 35% too narrow, by our tests."], "caution": "The crystal's structure or ground state is in some doubt; see the notes after the results.", "values": {"r²SCAN_gap_without_the_coupling_eV": 2.81, "r²SCAN_gap_with_the_coupling_eV": 2.81, "valence_top_at": "Γ", "conduction_bottom_at": "near k = (0.29, 0, 0)", "valence_spin_splitting_meV": 0, "valence_spin_splitting_coefficient_α_eV_Å": "under 0.05", "conduction_spin_splitting_meV": 0}, "structure": {"cell": {"a": 4.302, "b": 6.695, "c": 8.783}, "sites": [["K", "4a", 0.1431, 0.0277, 0.1331], ["F", "4a", 0.0256, 0.6336, 0.0804], ["F", "4a", 0.0974, 0.2107, 0.8448], ["F", "4a", 0.1971, 0.5362, 0.6221]], "relaxed_in": "r²SCAN", "starting_structure": "a guess, made by putting other elements into another crystal's structure, and relaxing or resizing it with learned potentials"}, "ground_state": {"method": "r²SCAN", "program": "dft", "energy_above_hull_meV_per_atom": 8, "magnetic_order": "none"}, "notes_on_the_results": {"notes": ["Without the coupling, neither edge is a threefold level that lies clear of the other bands, so no split-off energy is given.", "Spins at the valence edge: the band's two branches lie within 1 meV of each other. Near Γ they have no splitting that is linear in k, or one with a coefficient under 0.05 eV Å. The fit gives about 0.009, which is too small to be resolved here.", "Spins at the conduction edge: the band's two branches lie within 1 meV of each other. The edge is a valley away from the k-points at which time reversal makes them meet, so it has no linear coefficient.", "The remaining notes are on the crystal's structure and ground state.", "The crystal lies 8 meV per atom above another structure of this formula, one built by analogy with a form of CsBr₃, in space group Pnma."]}, "run_times": {"this_property": ["r²SCAN+SOC single point with band energies (16 atoms, 40 k-points, with a search for the band edges over many further k-points): 97 s on 16 vCPUs (Intel Xeon)."]}}